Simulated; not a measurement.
{"formula": "VRuAs", "space_group": "F-43m", "property": "infrared spectrum", "method": {"name": "r²SCAN, from the harmonic vibrations at Γ and the Born charges", "program": "dft", "known_error": "In our tests of r²SCAN on 200 measured infrared and Raman lines of 41 crystals, half of the frequencies were within 1.6% and nine in ten within 7%, soft ones worst, but no intensity was compared with a measurement."}, "notes": ["By symmetry, the optical modes are 2T2, seen in both Raman and infrared spectra.", "Only a few kinds of bond are examined in naming a mode's motion, so it may also stretch others.", "The lines are at their harmonic, transverse frequencies. Stability away from Γ wasn't calculated. Intensities are areas, averaged over directions and for a mole of the formula as it's written. A relative one has the largest as 100. Only the main shares of the kinetic energy are given."], "caution": "The crystal's structure or ground state is in some doubt; see the notes after the results.", "structure": {"cell": {"a": 5.75}, "sites": [["V", "4a", 0, 0, 0], ["Ru", "4c", 0.25, 0.25, 0.25], ["As", "4b", 0.5, 0.5, 0.5]], "relaxed_in": "r²SCAN", "starting_structure": "a calculated one from the Open Quantum Materials Database"}, "values": {"infrared_active_lines": 2, "strongest_line_cm-1": 259, "its_intensity_km_per_mol": 2979, "total_intensity_km_per_mol": 3491, "highest_polar_longitudinal_frequency_cm-1": 337, "lines": [{"frequency_cm-1": 217, "symmetry": "T2", "relative_intensity": 17, "raman_active": true, "kinetic_energy": "V 61%, As 39%"}, {"frequency_cm-1": 259, "symmetry": "T2", "relative_intensity": 100, "raman_active": true, "kinetic_energy": "Ru 55%, As 28%, V 17%", "motion": "stretches Ru–As"}]}, "ground_state": {"method": "r²SCAN", "program": "dft", "energy_above_hull_meV_per_atom": 0, "magnetic_order": "none"}, "notes_on_the_results": {"notes": ["The Born charges, as means over directions and each element's atoms, are 5.29 for V, −7.61 for Ru and 2.32 for As. A flat surface's strongest phonon polariton, at which the permittivity is −1, lies at 334 cm⁻¹.", "The remaining notes are on the crystal's structure and ground state.", "Learned potentials relaxed some other structures of this formula and put them higher, and DFT didn't calculate them, so one may still be lower.", "In r²SCAN, a gap as narrow as this crystal's is often half the real one, or less."]}, "run_times": {"this_property": ["r²SCAN DFPT Γ-point phonons, permittivity and Born charges with their ground state (3 atoms, 8×8×8 k-mesh, further k-points of its own for the field's response): 19 s on 4 vCPUs (AMD EPYC)."]}}